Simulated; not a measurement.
{"formula": "LiMgPSe4", "space_group": "I-4", "property": "effective masses", "method": {"name": "r²SCAN+rVV10 without spin–orbit coupling or phonons, as the bare bands' conductivity masses, averaged over each edge's carriers at 300 K", "program": "The DFT code and BoltzTraP2 26.3.1", "known_error": "In our tests against HSE06 with spin–orbit coupling, r²SCAN's mean masses were 8% off for the electrons of 12 semiconductors and 13% off for the holes of nine, which were mostly too light."}, "notes": ["A carrier's mass is the harmonic mean over directions.", "The distance to the next band is the least at one k-point, among the states within 0.1 eV of the edge.", "Coordinates of k are in the reciprocal axes of the conventional cell.", "The remaining notes are on the crystal's structure and ground state.", "The gap in r²SCAN+rVV10 is typically 20 to 30% too narrow, by our tests."], "values": {"electron_mass_mₑ": 0.83, "electron_masses_by_direction_mₑ": {"in the ab plane": 0.96, "along c": 0.65}, "electron_density_of_states_mass_mₑ": 0.82, "effective_density_of_conduction_states_at_300_K_per_cm3": 1.8e+19, "conduction_bottom_at": "zone-boundary point k = (0, 0, 1)", "distance_to_the_next_conduction_band_eV": 1.64, "hole_mass_mₑ": 1.2, "hole_masses_by_direction_mₑ": {"in the ab plane": 1.2, "along c": 1.4}, "hole_density_of_states_mass_mₑ": 1.9, "effective_density_of_valence_states_at_300_K_per_cm3": 6.5e+19, "valence_top_at": "zone-boundary point k = (0.5, 0.5, 0)", "distance_to_the_next_valence_band_eV": 0.32}, "structure": {"cell": {"a": 6.264, "c": 9.249}, "sites": [["Li", "2a", 0, 0, 0], ["Mg", "2b", 0, 0, 0.5], ["P", "2c", 0, 0.5, 0.25], ["Se", "8g", 0.2145, 0.2788, 0.1331]], "relaxed_in": "r²SCAN+rVV10", "starting_structure": "a calculated one from the Alexandria database"}, "ground_state": {"method": "r²SCAN+rVV10", "program": "dft", "energy_above_hull_meV_per_atom": 77, "magnetic_order": "none"}, "run_times": {"this_property": ["r²SCAN+rVV10 single point with band energies (7 atoms, 4×4×4 k-mesh, bands at 48 k-points): 14 s on 4 vCPUs (Intel Xeon).", "r²SCAN+rVV10 single point with band energies, 4 runs (7 atoms, 4×4×4 k-mesh): from 6 s to 18 s (both of those: bands at 320 k-points) on 16 vCPUs, summing to 51 s.", "BoltzTraP2, band interpolation and Boltzmann transport (7 atoms, 3 bands, 551 irreducible k-points): 7 s on 4 vCPUs (Intel Xeon).", "Together these used 15 vCPU-minutes."]}}